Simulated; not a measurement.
{"formula": "Ni3Cu", "space_group": "Pnma", "property": "magnetic ground state among collinear orders", "method": {"name": "r²SCAN", "program": "dft", "known_error": "On metals of V to Ni other than oxides and halides in our tests, it told rightly whether a magnet has a net moment or is an antiferromagnet in 82 of 96, made strong magnets' net moments 14% too large on average, and gave moments to 13 of 22 that have no magnetic order. Its competing phases and elements may have used any of our builds. Put on one zero, their energies agreed within 0.13 meV per atom in nine of ten, but about one magnetic run in fifty ended in another state."}, "notes": ["The moments are spins alone, and a site's is that within a sphere whose radius is about 0.4 of its atom's shortest bond.", "A label such as Ni1 counts that element's sites, in the structure's order.", "Moments that are too large can reverse the polarisation's sign, as they do in iron.", "In our tests r²SCAN made most magnetic metals' net moments too large, a few by over half. A weak moment can be several times too large, and even a large one may not be real."], "caution": "Some of these results are doubtful; see the notes after them.", "structure": {"cell": {"a": 4.269, "b": 8.121, "c": 4.949}, "sites": [["Ni", "4c", 0.0841, 0.25, 0.1324], ["Ni", "8d", 0.2465, 0.5017, 0.8769], ["Cu", "4c", 0.0825, 0.25, 0.6279]], "relaxed_in": "r²SCAN", "starting_structure": "a calculated one from the Alexandria database"}, "values": {"magnetic_order": "ferromagnetic", "kind_of_order_is_decided_in_this_method": true, "net_moment_μB_per_formula_unit": 1.87, "magnetisation_T": 0.51, "site_moments_μB": {"Ni1": 0.68, "Ni2": 0.69}, "spin_polarisation_at_fermi_level_percent": -68, "list_of_orders": [{"order": "parallel spins", "energy_meV_per_magnetic_atom": 0}, {"order": "spins opposed in none of the Ni1–Ni1 pairs at 2.43 Å, none of the Ni2–Ni2 pairs at 2.43 Å, half of the Ni1–Ni2 pairs at 2.46 Å, none of the Ni2–Ni2 pairs at 2.48 Å and all of the Ni1–Ni1 pairs at 4.33 Å", "energy_meV_per_magnetic_atom": 31}, {"order": "spins opposed in none of the Ni1–Ni1 pairs at 2.43 Å, all of the Ni2–Ni2 pairs at 2.43 Å, none of the Ni1–Ni2 pairs at 2.46 Å, 3/5 of the Ni2–Ni2 pairs at 2.48 Å and all of the Ni1–Ni1 pairs at 4.33 Å (0.3 to 0.6 μB on Ni)", "energy_meV_per_magnetic_atom": 58}, {"order": "spins opposed in all of the Ni1–Ni1 pairs at 2.43 Å, all of the Ni2–Ni2 pairs at 2.43 Å, half of the Ni1–Ni2 pairs at 2.46 Å, 3/5 of the Ni2–Ni2 pairs at 2.48 Å and all of the Ni1–Ni1 pairs at 4.33 Å (0.4 μB on Ni)", "energy_meV_per_magnetic_atom": 58}]}, "ground_state": {"method": "r²SCAN", "program": "dft", "energy_above_hull_meV_per_atom": 57}, "notes_on_the_results": {"notes": ["By their coarse meshes of k-points, the list's energies can be several meV off.", "The polarisation is averaged over about 0.1 eV, and is negative since it favours the minority spin.", "Another structure of this formula, one from Alexandria in space group R-3m, lies 31 meV per atom below the crystal.", "This is the lowest state found from 11 collinear starts. The list's distances and energies, per Ni, are from rougher runs with fewer k-points, on the structure relaxed from parallel spins. With the two compared states relaxed and with the full k-points, the best other state lies 28 meV per Ni higher. The list leaves out further states, from +58 up."]}}